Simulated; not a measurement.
{"molecule": "Ru(EtCp)Me(CO)", "what": "The cross section and rate for the ionisation of carbonyl(ethylcyclopentadienyl)(methyl)ruthenium by electrons, with its polarisability, in the gas", "formula": "C9H12ORu", "ligands": {"EtCp": "ethylcyclopentadienyl", "Me": "methyl", "CO": "carbonyl"}, "about": "Each species is calculated as one molecule in vacuum, in its lowest form found. Molecules are chosen to fill series, and some have never been made.", "series": ["The ions of Ru(EtCp)Me(CO)ₙ, in the gas"], "method": {"structure": "The lowest form found of the neutral, a singlet, from starts that the learned potential OrbMol-v2 proposed. It was relaxed in ωB97X-D3(BJ), in PySCF.", "cross_section": "The binary-encounter-Bethe (BEB) model of Kim and Rudd (Phys. Rev. A 50, 3954), a formula with no fitted constant, on the binding and kinetic energies of Hartree–Fock orbitals from PySCF 2.15.1. Those are in def2-TZVP. The level with the largest share (49%) of the orbital that ωB97X-D3(BJ)'s ion lacks is moved to ωB97M-V's vertical ionisation energy, as is any that lies above that, and the others keep Hartree–Fock's energies, which are often too deep. The rates depend strongly on those levels, so they're rougher than the peak. It's the total over all the ions that a collision gives, but leaves out excitation followed by autoionisation. Orbitals of like energies are listed together. Atoms beyond Ne have that basis uncontracted, and SBKJC core potentials, after Huo and Kim (Chem. Phys. Lett. 319, 576). Ionisation from those cores is left out.", "on_G₀W₀'s_levels": "The same sum, on ωB97X-D3(BJ)'s orbitals in that basis, with their binding energies from PySCF's G₀W₀ (density-fitted, by analytic continuation), and with no level moved. Each estimates a band of the photoelectron spectrum, without spin–orbit coupling, though beyond about 20 eV a real band often breaks up into satellites. Levels that DFT puts deeper than 40 eV only keep DFT's energies, and are marked so. A level's make-up is Löwdin's, in the free atoms' orbitals.", "dipole_and_polarisability": "ωB97M-V without its VV10 term, in PySCF, with all electrons in x2c-TZVPPall and diffuse functions. The polarisability is the electronic part alone, from the dipole in small static fields."}, "checks_against_measurements": ["On 1 measured peak cross section of a transition metal's compound, BEB on Hartree–Fock's levels is off by 0.30 Å² (2.0%), but that is too few to judge. BEB on G₀W₀'s levels is off by 9.7%.", "The rates, and the cross sections away from the peak, aren't checked.", "On 23 measured first photoelectron bands of transition metals' compounds (mostly closed shells), G₀W₀ is off by a mean of 0.25 eV (2.6%) and at most 0.7 eV, which passes the limit of 5% that was set beforehand. Their deeper levels aren't checked.", "On 16 measured polarisabilities (of hydrides, halides, three metallocenes and OsO4), ωB97M-V is off by a mean of 0.31 Å³ (3.6%), which passes the limit of 6% that was set beforehand, as do its trends. It had no case like this one, so this counts as unchecked."], "vertical_ionisation_energy_eV": {"ωB97M-V": 7.49, "PBE0-D3(BJ)": 7.41, "r²SCAN-D4": 7.41, "B2GP-PLYP-D3(BJ)": 7.58}, "Hartree–Fock_orbitals_[binding_eV,kinetic_eV,electrons]": [[8.5, 36.7, 2], [9.4, 50.7, 2, "moved to the ionisation energy"], [10.1, 54.1, 2], [10.5, 44.7, 2], [10.9, 59.2, 2], [11.1, 43.6, 2], [13.4, 32.1, 4], [13.7, 34.0, 2], [14.2, 29.1, 4], [14.7, 30.5, 2], [14.8, 35.6, 2], [15.4, 34.2, 4], [16.1, 30.8, 2], [16.8, 29.7, 2], [16.9, 49.5, 4], [17.5, 49.0, 2], [19.0, 31.5, 2], [20.1, 32.7, 2], [20.7, 35.4, 2], [21.5, 67.8, 2], [23.3, 35.9, 2], [24.0, 33.1, 2], [26.4, 40.6, 4], [28.8, 36.8, 2], [32.4, 38.8, 2], [40.4, 77.2, 2], [59.9, 59.7, 6], [87.3, 37.2, 2], [306.2, 435.9, 18], [561.5, 794.4, 2]], "BEB_cross_section_Å²": {"8 eV": 0.0941, "10 eV": 0.759, "12 eV": 1.94, "15 eV": 4.25, "20 eV": 9.57, "30 eV": 17.8, "50 eV": 25.0, "70 eV": 26.7, "100 eV": 26.2, "200 eV": 21.2, "500 eV": 12.6, "1000 eV": 7.68}, "its_peak": {"eV": 78, "Å²": 26.8}, "BEB_rate_coefficient_for_Maxwellian_electrons_m³_per_s": {"kT = 2 eV": {"value": 1.1e-15, "with_the_methods'_highest_and_lowest_ionisation_energies": [1e-15, 1.1e-15]}, "kT = 3 eV": {"value": 6.7e-15, "with_the_methods'_highest_and_lowest_ionisation_energies": [6.6e-15, 6.8e-15]}, "kT = 5 eV": {"value": 3.8e-14, "with_the_methods'_highest_and_lowest_ionisation_energies": [3.7e-14, 3.8e-14]}, "kT = 10 eV": {"value": 1.8e-13, "with_the_methods'_highest_and_lowest_ionisation_energies": [1.8e-13, 1.9e-13]}}, "on_G₀W₀'s_levels": {"G₀W₀_levels_[binding_eV,kinetic_eV,electrons,make-up]": [[7.6, 57.9, 2, "73% Ru 4d"], [7.8, 45.8, 2, "54% C 2p, 34% Ru 4d"], [8.2, 58.1, 2, "68% Ru 4d"], [9.1, 51.4, 2, "53% Ru 4d, 38% C 2p"], [10.0, 39.9, 2, "69% C 2p, 23% Ru 4d"], [10.3, 42.7, 2, "56% C 2p, 32% Ru 4d"], [12.5, 33.2, 4, "63% C 2p, 33% H 1s"], [12.7, 34.6, 2, "76% C 2p"], [13.1, 29.3, 4, "57% C 2p, 32% H 1s"], [13.5, 35.4, 4, "73% C 2p"], [14.0, 34.2, 4, "72% C 2p"], [14.8, 32.5, 2, "69% C 2p, 22% H 1s"], [14.9, 51.1, 4, "60% O 2p, 32% C 2p"], [15.0, 46.2, 2, "36% C 2p, 20% O 2p"], [15.5, 29.5, 2, "63% C 2p, 20% H 1s"], [17.1, 32.9, 2, "59% C 2p, 21% H 1s"], [18.1, 49.1, 4, "29% C 2p, 22% O 2p"], [18.4, 36.7, 2, "50% C 2p, 24% C 2s"], [20.8, 35.4, 4, "44% C 2s, 34% H 1s"], [22.8, 41.6, 4, "53% C 2s, 29% C 2p"], [24.9, 37.6, 2, "60% C 2s, 21% C 2p"], [27.3, 39.5, 2, "63% C 2s, 24% C 2p"], [33.7, 78.3, 2, "58% O 2s"], [52.8, 60.0, 6, "98% Ru 4p", "DFT's"], [76.3, 37.4, 2, "94% Ru 4s", "DFT's"], [280.2, 435.5, 18, "99% C 1s", "DFT's"], [524.4, 793.7, 2, "100% O 1s", "DFT's"]], "BEB_cross_section_Å²": {"8 eV": 0.0964, "10 eV": 1.18, "12 eV": 2.79, "15 eV": 6.03, "20 eV": 12.7, "30 eV": 22.1, "50 eV": 29.7, "70 eV": 31.3, "100 eV": 30.4, "200 eV": 24.2, "500 eV": 14.3, "1000 eV": 8.67}, "its_peak": {"eV": 74, "Å²": 31.3}, "BEB_rate_coefficient_for_Maxwellian_electrons_m³_per_s": {"kT = 2 eV": 1.5e-15, "kT = 3 eV": 9.4e-15, "kT = 5 eV": 5e-14, "kT = 10 eV": 2.3e-13}, "agreement": "Its first level, at 7.65 eV, is 2% above ωB97M-V's vertical ionisation energy without its spin–orbit shift. Its peak is 17% above that on Hartree–Fock's levels, and its rate at kT = 3 eV is 40% above theirs."}, "in_ωB97M-V": {"dipole_moment_D": 2.7, "mean_polarisability_Å³": 20.8}, "atoms_in_ωB97X-D3(BJ)_Å": "Ru 0.000 0.000 0.000; C 2.060 0.781 0.002; C 1.202 1.618 -0.770; C 1.357 1.959 -2.226; C 0.038 2.174 -2.965; C 0.185 2.115 0.128; C 0.473 1.654 1.461; C 1.583 0.791 1.364; H 2.932 0.244 -0.371; H 1.934 1.156 -2.710; H 1.978 2.871 -2.293; H 0.221 2.397 -4.027; H -0.529 3.019 -2.544; H -0.591 1.274 -2.897; H -0.617 2.798 -0.147; H -0.101 1.876 2.359; H 2.013 0.220 2.188; C 0.001 -1.249 -1.622; H 0.182 -2.183 -1.025; H 0.851 -1.128 -2.313; H -0.916 -1.425 -2.203; C -1.869 -0.045 0.128; O -3.010 0.054 0.227", "run_times": ["ωB97X-D3(BJ) relaxations of a neutral species, with its vibrations, and its single points in four functionals and with spin–orbit coupling, and its ions at that structure, its Hartree–Fock orbitals and its dipole in small fields, in PySCF (23 atoms): 1,659 s on 16 vCPUs (AMD EPYC).", "ωB97X-D3(BJ) single points of a neutral and its cation, with the neutral's Hartree–Fock orbitals and G0W0 levels, in PySCF (23 atoms): 245 s on 16 vCPUs (Intel Xeon)."]}